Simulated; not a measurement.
{"formula": "Mg2CrF6", "space_group": "P4_2/mnm", "property": "Bader charges", "method": {"name": "r²SCAN+U (U = 1 eV on Cr), with Bader's analysis of the density", "program": "our DFT code", "known_error": "In our tests on over 100 crystals, our DFT code's and VASP's mean charges of an element differed by 0.01 e in the median, and by about 0.3 e at most, in perchlorates, where our DFT code's match a calculation with all the electrons."}, "notes": ["A Bader charge is not an oxidation state: in a salt it's usually smaller, and in an alloy it also counts how the atoms share the space.", "Our own script averages the atoms' charges, and gives any maximum of the density on a bond between two like atoms of a non-metal or metalloid to those atoms.", "The remaining notes are on the crystal's structure and ground state.", "In our tests on five chlorides and bromides, the gap in r²SCAN with a U was up to 1.5 eV too narrow. We have tested no fluoride, whose gap may be several eV too narrow.", "r²SCAN+U can choose the wrong magnetic order, or give one to a crystal that really has none."], "caution": "The crystal's structure or ground state is in some doubt; see the notes after the results.", "values": {"mean_charges_e": {"Mg": 1.8, "Cr": 1.62, "F": -0.87}, "mean_basin_volumes_Å3": {"Mg": 4.5, "Cr": 10.2, "F": 13.9}}, "structure": {"cell": {"a": 4.634, "c": 9.571}, "sites": [["Mg", "4e", 0, 0, 0.332], ["Cr", "2a", 0, 0, 0], ["F", "4f", 0.3058, 0.3058, 0], ["F", "8j", 0.2976, 0.2976, 0.3229]], "relaxed_in": "r²SCAN+U (U = 1 eV on Cr)", "starting_structure": "a guess, made by putting other elements into a known structure and scaling its cell"}, "ground_state": {"method": "r²SCAN+U", "program": "our DFT code", "energy_above_hull_meV_per_atom": 33, "magnetic_order": "ferromagnetic", "kind_of_order_is_decided_in_this_method": false}, "notes_on_the_results": {"notes": ["The remaining notes are on the crystal's structure and ground state.", "The lowest calculated mixture of competing phases rests on the fitted energy of Cr, with which that metal's compounds are usually off by 0.1 eV for each of its atoms, and seldom by over 0.3. Alloys and other metal-rich compounds of Cr are left out in r²SCAN+U, and one of them might lower the mixture.", "The magnetic order is undecided, since the lowest states are too close to rank with confidence.", "The gap depends on the order: in r²SCAN+U and on the same k-points, another state, with opposed spins and no net moment, has a gap that is 0.13 eV wider."]}, "run_times": {"this_property": ["Our DFT code, r²SCAN+U single point with Bader charges (18 atoms, 192 k-points, spin-polarised): 40 s on 4 vCPUs (AMD EPYC)."]}}